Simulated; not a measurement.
{"material": "ZnO/Mg₀.₁₂₅Zn₀.₈₇₅O on GaN(0001)", "family": "junctions of wurtzite nitrides and oxides", "design": {"substrate": "GaN", "face": "0001", "first": "ZnO", "second": "Mg0.125Zn0.875O"}, "junction": "ZnO/Mg₀.₁₂₅Zn₀.₈₇₅O on GaN(0001)", "substrate": "GaN", "face": "0001", "method": "VASP. Each layer is strained to the substrate's lattice and relaxed in r²SCAN+rVV10. Its band edges are HSE06's, plus the shift that spin–orbit coupling gives the valence edge in r²SCAN. A superlattice of the two, relaxed in r²SCAN, lines them up. An alloy's conduction edge is the centre of its lowest unfolded valley.", "check_against_measurements": {"summary": "Against ten measured wurtzite junctions, all with GaN or ZnO as one side, changes in the barrier for holes were worse than predicting none. That comes from ScAlN on GaN, which missed a second-hand value (Jin et al., 2020, as quoted by Lonergan et al., 2026) by 0.79 eV. Our DFT code gives the same barrier within 0.01, and the cause is unchecked. Scandium was left out of these rules after that was seen. The other nine missed by 0.07 on average, where their measured barriers average only 0.11 and none is over 0.25, so they miss the bar too. Of four barriers for electrons, two came out at about half the measured value, and one at over twice it. Larger barriers are unchecked, and the gaps weren't scored.", "properties": {"barrier for electrons": {"bar": "missed, with only four measured junctions against the six needed, which were 0.18 eV off on barriers that average 0.33", "least_change_taken_as_resolved": "0.35 eV"}, "barrier for holes": {"bar": "missed, with an error in a change of 0.25 eV, or 0.09 without one junction with scandium, where predicting no change has 0.17 and the bar is half of that", "least_change_taken_as_resolved": "0.35 eV"}}, "failed": {"barrier for holes, counting one junction with scandium, which was then left out of the family": "an error in a change of 0.25 eV, against a bar of 0.09 and 0.17 for predicting no change"}}, "limits": "The atoms are at rest and the interfaces abrupt. Each layer is taken as coherent and uniform, whether or not it could be grown so. This method's gaps are mostly too small, by up to about 0.3 eV in cubic III–V compounds, 0.5 in cubic II–VI ones and 0.9 in ZnO, so it can close a narrow gap that is really open. On this polar face the layers' polarisation gives them fields. The barriers are the steps at the interfaces, without those. An alloy's small cell can split its top valence bands without any strain, which lifts its valence edge. The small cell also mixes the valleys, so the conduction edge can lie 0.3 eV above the cell's lowest level, and is then uncertain by about 0.1. The line-up is the mean over two cuts of the alloy's cell, of which the first is shown.", "definition": "A barrier is the step in energy that a carrier meets in passing from the first layer into the second, as the mean of the superlattice's two interfaces. For electrons it is the second layer's conduction edge less the first's, and for holes the first layer's valence edge less the second's.", "barriers_eV": {"HSE06": {"electrons": 0.167, "holes": 0.1}, "HSE06 with spin–orbit coupling": {"electrons": 0.167, "holes": 0.102}}, "alignment_as_calculated": "of type I, with both carriers in the first layer, though its smaller barrier is near enough to zero for the method's error to change the type", "fields_along_0001_in_the_superlattices_layers_MV_per_cm": [-0.4, 0.3], "first_layer": {"material": "ZnO", "cell": "four atoms", "unstrained_a_by_Vegards_law_A": 3.228, "mean_strain_in_plane_percent": -1.43, "strain_along_growth_axis_percent": 1.45, "mean_tensile_stress_in_plane_GPa": -3.3, "mean_bond_lengths_A": {"Zn–O": 1.96}, "band_gap_eV": {"HSE06": 2.476, "HSE06 with spin–orbit coupling": 2.459}, "HSE06_valleys_above_conduction_edge_eV": {"Γ": [0.0], "U": [4.8, 4.8, 4.8], "M": [5.43, 5.43, 5.43], "K": [6.59]}, "r2SCAN_splitting_of_top_two_valence_bands_eV": 0.031, "structure_before_relaxing": {"cell_A": [[3.182, 0.0, 0.0], [-1.591, 2.756, 0.0], [0.0, 0.0, 5.259]], "symbols": ["Zn", "O", "Zn", "O"], "positions_A": [[0.0, 1.837, 1.315], [0.0, 1.837, 3.287], [1.591, 0.919, 3.944], [1.591, 0.919, 0.657]]}, "structure_after_relaxing": {"cell_A": [[3.182, 0.0, 0.0], [-1.591, 2.756, 0.0], [0.0, 0.0, 5.29]], "symbols": ["Zn", "O", "Zn", "O"], "positions_A": [[0.0, 1.837, 1.333], [0.0, 1.837, 3.295], [1.591, 0.919, 3.978], [1.591, 0.919, 0.651]]}}, "second_layer": {"material": "Mg0.125Zn0.875O", "cell": "one special quasirandom structure of 32 atoms", "unstrained_a_by_Vegards_law_A": 3.229, "mean_strain_in_plane_percent": -1.46, "strain_along_growth_axis_percent": 1.32, "mean_tensile_stress_in_plane_GPa": -3.5, "mean_bond_lengths_A": {"Mg–O": 1.947, "Zn–O": 1.961}, "band_gap_eV": {"HSE06": 2.743, "HSE06 with spin–orbit coupling": 2.728}, "HSE06_valleys_above_conduction_edge_eV": {"Γ": [0.0], "U": [4.64, 4.65, 4.64], "M": [5.33, 5.35, 5.33], "K": [6.29]}, "r2SCAN_splitting_of_top_two_valence_bands_by_strain_and_the_cells_low_symmetry_eV": 0.03, "structure_before_relaxing": {"cell_A": [[6.364, 0.0, 0.0], [-3.182, 5.511, 0.0], [0.0, 0.0, 10.516]], "symbols": ["Mg", "O", "Zn", "O", "Zn", "O", "Zn", "O", "Zn", "O", "Mg", "O", "Zn", "O", "Zn", "O", "Zn", "O", "Zn", "O", "Zn", "O", "Zn", "O", "Zn", "O", "Zn", "O", "Zn", "O", "Zn", "O"], "positions_A": [[0.0, 1.837, 1.315], [0.0, 1.837, 3.286], [1.591, 0.919, 3.944], [1.591, 0.919, 0.657], [0.0, 1.837, 6.573], [0.0, 1.837, 8.544], [1.591, 0.919, 9.202], [1.591, 0.919, 5.915], [-1.591, 4.593, 1.315], [-1.591, 4.593, 3.286], [0.0, 3.674, 3.944], [0.0, 3.674, 0.657], [-1.591, 4.593, 6.573], [-1.591, 4.593, 8.544], [0.0, 3.674, 9.202], [0.0, 3.674, 5.915], [3.182, 1.837, 1.315], [3.182, 1.837, 3.286], [4.773, 0.919, 3.944], [4.773, 0.919, 0.657], [3.182, 1.837, 6.573], [3.182, 1.837, 8.544], [4.773, 0.919, 9.202], [4.773, 0.919, 5.915], [1.591, 4.593, 1.315], [1.591, 4.593, 3.286], [3.182, 3.674, 3.944], [3.182, 3.674, 0.657], [1.591, 4.593, 6.573], [1.591, 4.593, 8.544], [3.182, 3.674, 9.202], [3.182, 3.674, 5.915]]}, "structure_after_relaxing": {"cell_A": [[6.364, 0.0, 0.0], [-3.182, 5.511, 0.0], [0.0, 0.0, 10.562]], "symbols": ["Mg", "O", "Zn", "O", "Zn", "O", "Zn", "O", "Zn", "O", "Mg", "O", "Zn", "O", "Zn", "O", "Zn", "O", "Zn", "O", "Zn", "O", "Zn", "O", "Zn", "O", "Zn", "O", "Zn", "O", "Zn", "O"], "positions_A": [[0.0, 1.828, 1.321], [-0.0, 1.856, 3.274], [1.576, 0.921, 3.963], [1.583, 0.92, 0.656], [-0.0, 1.843, 6.623], [-0.0, 1.837, 8.585], [1.597, 0.916, 9.255], [1.587, 0.919, 5.93], [-1.586, 4.595, 1.33], [-1.579, 4.59, 3.296], [0.0, 3.674, 3.969], [0.0, 3.658, 0.664], [-1.588, 4.591, 6.613], [-1.59, 4.591, 8.575], [-0.0, 3.679, 9.263], [-0.0, 3.674, 5.922], [3.182, 1.827, 1.324], [3.182, 1.835, 3.292], [4.788, 0.921, 3.963], [4.781, 0.92, 0.656], [3.182, 1.838, 6.599], [3.182, 1.838, 8.567], [4.767, 0.916, 9.255], [4.777, 0.919, 5.93], [1.586, 4.596, 1.33], [1.579, 4.59, 3.296], [3.182, 3.683, 3.954], [3.182, 3.673, 0.655], [1.588, 4.591, 6.613], [1.59, 4.591, 8.575], [3.182, 3.673, 9.253], [3.182, 3.678, 5.925]]}}, "superlattice_before_relaxing": {"cell_A": [[6.364, 0.0, 0.0], [-3.182, 5.511, 0.0], [0.0, 0.0, 31.712]], "symbols": ["Zn", "O", "Zn", "O", "Zn", "O", "Zn", "O", "Zn", "O", "Zn", "O", "Zn", "O", "Zn", "O", "Zn", "O", "Zn", "O", "Zn", "O", "Zn", "O", "Zn", "O", "Zn", "O", "Zn", "O", "Zn", "O", "Zn", "O", "Zn", "O", "Zn", "O", "Zn", "O", "Zn", "O", "Zn", "O", "Zn", "O", "Zn", "O", "Mg", "O", "Zn", "O", "Zn", "O", "Zn", "O", "Zn", "O", "Mg", "O", "Zn", "O", "Zn", "O", "Zn", "O", "Zn", "O", "Zn", "O", "Zn", "O", "Zn", "O", "Zn", "O", "Zn", "O", "Zn", "O", "Mg", "O", "Zn", "O", "Zn", "O", "Mg", "O", "Zn", "O", "Zn", "O", "Zn", "O", "Zn", "O"], "positions_A": [[0.0, 1.837, 1.333], [0.0, 1.837, 3.295], [1.591, 0.919, 3.978], [1.591, 0.919, 0.651], [0.0, 1.837, 6.623], [0.0, 1.837, 8.585], [1.591, 0.919, 9.267], [1.591, 0.919, 5.94], [0.0, 1.837, 11.912], [0.0, 1.837, 13.875], [1.591, 0.919, 14.557], [1.591, 0.919, 11.23], [-1.591, 4.593, 1.333], [-1.591, 4.593, 3.295], [-0.0, 3.674, 3.978], [-0.0, 3.674, 0.651], [-1.591, 4.593, 6.623], [-1.591, 4.593, 8.585], [-0.0, 3.674, 9.267], [-0.0, 3.674, 5.94], [-1.591, 4.593, 11.912], [-1.591, 4.593, 13.875], [-0.0, 3.674, 14.557], [-0.0, 3.674, 11.23], [3.182, 1.837, 1.333], [3.182, 1.837, 3.295], [4.773, 0.919, 3.978], [4.773, 0.919, 0.651], [3.182, 1.837, 6.623], [3.182, 1.837, 8.585], [4.773, 0.919, 9.267], [4.773, 0.919, 5.94], [3.182, 1.837, 11.912], [3.182, 1.837, 13.875], [4.773, 0.919, 14.557], [4.773, 0.919, 11.23], [1.591, 4.593, 1.333], [1.591, 4.593, 3.295], [3.182, 3.674, 3.978], [3.182, 3.674, 0.651], [1.591, 4.593, 6.623], [1.591, 4.593, 8.585], [3.182, 3.674, 9.267], [3.182, 3.674, 5.94], [1.591, 4.593, 11.912], [1.591, 4.593, 13.875], [3.182, 3.674, 14.557], [3.182, 3.674, 11.23], [0.0, 1.828, 17.19], [-0.0, 1.856, 19.143], [1.576, 0.921, 19.832], [1.583, 0.92, 16.525], [-0.0, 1.843, 22.492], [-0.0, 1.837, 24.454], [1.597, 0.916, 25.124], [1.587, 0.919, 21.799], [-1.586, 4.595, 17.199], [-1.579, 4.59, 19.165], [0.0, 3.674, 19.838], [0.0, 3.658, 16.533], [-1.588, 4.591, 22.482], [-1.59, 4.591, 24.444], [-0.0, 3.679, 25.132], [-0.0, 3.674, 21.791], [3.182, 1.827, 17.193], [3.182, 1.835, 19.161], [4.788, 0.921, 19.832], [4.781, 0.92, 16.525], [3.182, 1.838, 22.468], [3.182, 1.838, 24.435], [4.767, 0.916, 25.124], [4.777, 0.919, 21.799], [1.586, 4.596, 17.199], [1.579, 4.59, 19.165], [3.182, 3.683, 19.823], [3.182, 3.673, 16.524], [1.588, 4.591, 22.482], [1.59, 4.591, 24.444], [3.182, 3.673, 25.122], [3.182, 3.678, 21.794], [0.0, 1.828, 27.752], [-0.0, 1.856, 29.705], [1.576, 0.921, 30.394], [1.583, 0.92, 27.087], [-1.586, 4.595, 27.761], [-1.579, 4.59, 29.727], [0.0, 3.674, 30.4], [0.0, 3.658, 27.095], [3.182, 1.827, 27.755], [3.182, 1.835, 29.723], [4.788, 0.921, 30.394], [4.781, 0.92, 27.087], [1.586, 4.596, 27.761], [1.579, 4.59, 29.727], [3.182, 3.683, 30.385], [3.182, 3.673, 27.086]]}, "superlattice_after_relaxing": {"cell_A": [[6.364, 0.0, 0.0], [-3.182, 5.511, 0.0], [0.0, 0.0, 31.712]], "symbols": ["Zn", "O", "Zn", "O", "Zn", "O", "Zn", "O", "Zn", "O", "Zn", "O", "Zn", "O", "Zn", "O", "Zn", "O", "Zn", "O", "Zn", "O", "Zn", "O", "Zn", "O", "Zn", "O", "Zn", "O", "Zn", "O", "Zn", "O", "Zn", "O", "Zn", "O", "Zn", "O", "Zn", "O", "Zn", "O", "Zn", "O", "Zn", "O", "Mg", "O", "Zn", "O", "Zn", "O", "Zn", "O", "Zn", "O", "Mg", "O", "Zn", "O", "Zn", "O", "Zn", "O", "Zn", "O", "Zn", "O", "Zn", "O", "Zn", "O", "Zn", "O", "Zn", "O", "Zn", "O", "Mg", "O", "Zn", "O", "Zn", "O", "Mg", "O", "Zn", "O", "Zn", "O", "Zn", "O", "Zn", "O"], "positions_A": [[0.0, 1.843, 1.337], [0.0, 1.838, 3.299], [1.592, 0.919, 3.975], [1.589, 0.919, 0.653], [0.0, 1.837, 6.621], [0.0, 1.837, 8.587], [1.591, 0.919, 9.27], [1.591, 0.919, 5.94], [0.0, 1.837, 11.918], [-0.0, 1.836, 13.883], [1.595, 0.915, 14.558], [1.59, 0.919, 11.234], [-1.587, 4.591, 1.334], [-1.591, 4.593, 3.297], [0.0, 3.675, 3.976], [0.0, 3.674, 0.637], [-1.591, 4.593, 6.622], [-1.591, 4.593, 8.587], [0.0, 3.674, 9.27], [0.0, 3.675, 5.941], [-1.591, 4.592, 11.912], [-1.59, 4.591, 13.876], [-0.0, 3.677, 14.562], [0.0, 3.673, 11.234], [3.182, 1.838, 1.33], [3.182, 1.837, 3.294], [4.773, 0.919, 3.975], [4.775, 0.919, 0.653], [3.182, 1.838, 6.622], [3.182, 1.837, 8.588], [4.773, 0.919, 9.27], [4.773, 0.919, 5.94], [3.182, 1.837, 11.911], [3.182, 1.837, 13.875], [4.769, 0.915, 14.558], [4.774, 0.919, 11.234], [1.587, 4.591, 1.334], [1.591, 4.593, 3.297], [3.182, 3.674, 3.974], [3.182, 3.676, 0.652], [1.591, 4.593, 6.622], [1.591, 4.593, 8.587], [3.182, 3.675, 9.269], [3.182, 3.675, 5.94], [1.591, 4.592, 11.912], [1.59, 4.591, 13.876], [3.182, 3.674, 14.556], [3.182, 3.674, 11.233], [-0.0, 1.829, 17.186], [0.0, 1.858, 19.137], [1.576, 0.921, 19.826], [1.581, 0.922, 16.522], [0.0, 1.843, 22.484], [0.0, 1.838, 24.449], [1.595, 0.916, 25.126], [1.588, 0.919, 21.795], [-1.586, 4.595, 17.197], [-1.578, 4.588, 19.163], [-0.0, 3.672, 19.832], [-0.0, 3.656, 16.529], [-1.587, 4.591, 22.477], [-1.59, 4.592, 24.442], [0.0, 3.678, 25.133], [0.0, 3.673, 21.781], [3.182, 1.828, 17.192], [3.182, 1.837, 19.158], [4.788, 0.921, 19.826], [4.783, 0.922, 16.522], [3.182, 1.837, 22.472], [3.182, 1.837, 24.44], [4.769, 0.916, 25.126], [4.776, 0.919, 21.795], [1.586, 4.595, 17.197], [1.578, 4.588, 19.163], [3.182, 3.683, 19.824], [3.182, 3.674, 16.52], [1.587, 4.591, 22.477], [1.59, 4.592, 24.442], [3.182, 3.674, 25.123], [3.182, 3.676, 21.794], [0.0, 1.828, 27.755], [-0.0, 1.856, 29.707], [1.578, 0.92, 30.398], [1.58, 0.922, 27.09], [-1.587, 4.596, 27.762], [-1.579, 4.588, 29.73], [-0.0, 3.672, 30.399], [-0.0, 3.656, 27.098], [3.182, 1.828, 27.756], [3.182, 1.836, 29.724], [4.786, 0.92, 30.398], [4.784, 0.922, 27.09], [1.587, 4.596, 27.762], [1.578, 4.588, 29.73], [3.182, 3.682, 30.395], [3.182, 3.673, 27.087]]}, "run_times": ["r²SCAN+rVV10 relaxation of a strained layer in VASP, 2 runs (4 to 32 atoms): 108 to 1,700 s each on 16 vCPUs (AMD EPYC).", "r²SCAN and HSE06 levels of a strained layer in VASP, 2 runs (4 to 32 atoms): 408 to 2,285 s each on 16 vCPUs (AMD EPYC).", "r²SCAN levels of a strained layer, without and with spin–orbit coupling, in VASP, 2 runs (4 to 32 atoms): 99 to 686 s each on 16 vCPUs (AMD EPYC).", "r²SCAN relaxation of the superlattice in VASP, 2 runs (96 atoms): 1,234 to 1,930 s each on 60 vCPUs (AMD EPYC, Intel Xeon)."]}